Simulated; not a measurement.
{"formula": "Hg3HfS2Cl6", "space_group": "P2_1/c", "property": "effective masses", "method": {"name": "r²SCAN+rVV10 without spin–orbit coupling or phonons, as the bare bands' conductivity masses, averaged over each edge's carriers at 300 K", "program": "The DFT code and BoltzTraP2 26.3.1", "known_error": "We have no test on bands as narrow as its holes', whose masses depend strongly on the functional, and whose real carriers often hop as small polarons, while in our tests the electrons' masses of 12 semiconductors were 8% off HSE06's."}, "notes": ["The layers lie in the bc plane.", "A carrier's mass is the harmonic mean over directions.", "The distance to the next band is the least at one k-point, among the states within 0.1 eV of the edge.", "Coordinates of k are in the reciprocal axes of the conventional cell.", "The remaining notes are on the crystal's structure and ground state.", "The gap of a halide in r²SCAN+rVV10 is typically 25 to 35% too narrow, by our tests."], "values": {"electron_mass_mₑ": 0.81, "electron_masses_by_direction_mₑ": {"at 8° from [10−1]": 0.73, "along b": 0.81, "at 29° from [101]": 0.89}, "electron_mass_within_layers_mₑ": 0.79, "electron_density_of_states_mass_mₑ": 0.79, "effective_density_of_conduction_states_at_300_K_per_cm3": 1.8e+19, "conduction_bottom_at": "Γ", "distance_to_the_next_conduction_band_eV": 0.0, "hole_mass_mₑ": 3.3, "hole_masses_by_direction_mₑ": {"at 4° from a": 1.7, "along b": 4.6, "at 4° from the normal to the ab plane": 8.4}, "hole_mass_within_layers_mₑ": 5.9, "hole_density_of_states_mass_mₑ": 4.6, "effective_density_of_valence_states_at_300_K_per_cm3": 2.5e+20, "valence_top_at": "near k = (0.1, 0.01, −0.28)", "distance_to_the_next_valence_band_eV": 0.0}, "structure": {"cell": {"a": 6.52, "b": 7.34, "c": 12.931, "beta": 92.33}, "sites": [["Hg", "2a", 0, 0, 0], ["Hg", "4e", 0.0075, 0.1966, 0.2635], ["Hf", "2d", 0.5, 0, 0.5], ["S", "4e", 0.1639, 0.5433, 0.6689], ["Cl", "4e", 0.1758, 0.6425, 0.9402], ["Cl", "4e", 0.3552, 0.0557, 0.669], ["Cl", "4e", 0.3706, 0.2076, 0.9341]], "relaxed_in": "r²SCAN+rVV10", "starting_structure": "a calculated one from the Materials Cloud three-dimensional crystals database, as copied in the data set Massive Atomic Diversity"}, "ground_state": {"method": "r²SCAN+rVV10", "program": "dft", "energy_above_hull_meV_per_atom": 0, "magnetic_order": "none"}, "run_times": {"this_property": ["r²SCAN+rVV10 single point with band energies, 6 runs (24 atoms, 18 k-points): from 13 s (bands at 28 k-points) to 59 s (bands at 320 k-points) on 16 vCPUs (AMD EPYC), summing to 3.8 min.", "r²SCAN+rVV10 single point with band energies (24 atoms, 18 k-points, bands at 1 k-point): 20 s on 4 vCPUs (AMD EPYC).", "BoltzTraP2, band interpolation and Boltzmann transport (24 atoms, 12 bands, 520 irreducible k-points): 14 s on 4 vCPUs (AMD EPYC).", "Together these used 63 vCPU-minutes."]}}